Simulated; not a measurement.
{"formula": "Ba3NiAu", "space_group": "C2/m", "property": "Bader charges", "method": {"name": "r²SCAN+rVV10, with Bader's analysis of the density", "program": "our DFT code", "known_error": "In our tests on over 100 crystals, our DFT code's and VASP's mean charges of an element differed by 0.01 e in the median, and by about 0.3 e at most, in perchlorates, where our DFT code's match a calculation with all the electrons."}, "notes": ["Sites are numbered by element in the order of the structure's list, and are given only where an element's atoms differ by 0.05 e or more.", "A Bader charge is not an oxidation state: in a salt it's usually smaller, and in an alloy it also counts how the atoms share the space.", "Our own script averages the atoms' charges, and gives any maximum of the density on a bond between two like atoms of a non-metal or metalloid to those atoms.", "The values leave out spin–orbit coupling."], "caution": "Some of these results are doubtful; see the notes after them.", "values": {"mean_charges_e": null}, "structure": {"cell": {"a": 18.977, "b": 4.259, "c": 9.954, "beta": 102.11}, "sites": [["Ba", "4i", 0.0594, 0, 0.3579], ["Ba", "4i", 0.2197, 0, 0.7109], ["Ba", "4i", 0.3949, 0, 0.043], ["Ni", "4i", 0.2373, 0, 0.0253], ["Au", "4i", 0.4256, 0, 0.3821]], "relaxed_in": "r²SCAN+rVV10", "starting_structure": "a calculated one from the Alexandria database"}, "ground_state": {"method": "r²SCAN+rVV10", "program": "our DFT code", "energy_above_hull_meV_per_atom": 45, "magnetic_order": "antiferromagnetic"}, "notes_on_the_results": {"notes": ["A run for this analysis departs from the ground state's: a moment differs by 0.25 μB. So one of the two isn't converged, or they are in different states. For that reason its figures, which follow, don't count as the crystal's values.", "Bader charges, in e, as each element's mean: Ba +0.86, Ni −1.01 and Au −1.52.", "The density has maxima away from the nuclei, whose 0.04 electrons per formula unit belong to no atom.", "Where an element's atoms differ, their charges by site are: Ba1 +0.83, Ba2 +0.97 and Ba3 +0.76.", "The atoms' regions have mean volumes, in Å³, of: Ba 41.4, Ni 27.8 and Au 43.6.", "The remaining notes are on the crystal's structure and ground state.", "DFT often gives a metal weak moments that the real one lacks, so this one's may not be real."]}, "run_times": {"this_property": ["Our DFT code, r²SCAN+rVV10 single point with Bader charges, 2 runs (20 atoms, 144 k-points, spin-polarised): 8.9 to 9.3 min each on 16 vCPUs (AMD EPYC)."]}}